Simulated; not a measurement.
{"formula": "Na3GeSe3", "space_group": "P2_1/c", "property": "orbital make-up of the electronic states", "method": {"name": "r²SCAN+rVV10, with Löwdin's projections of the states", "program": "our DFT code", "known_error": "In our tests on 61 crystals, our DFT code and VASP agreed within 0.05 eV on a centre and 1 point on a share nine times in ten, but another choice of orbitals often changes a share by 10 to 60% of itself, and typically moves a centre by 0.1 eV, or by 0.3 for an early metal's d and 0.7 for a metal's p."}, "notes": ["Our DFT code projects the states on free atoms' orbitals, made orthogonal by Löwdin's method, and our own script averages over energy, so counts and shares are approximate.", "A shell's centre is the mean energy of the middle 80% of its filled states, over all its element's atoms, and its marks are the means around their 10% and 90% points. Its count includes its share of the bonds, so a formally empty shell has one too.", "Energies are from the valence-band top, and states are counted down to −17 eV. A shell may have gaps between its marks, so its centre is a mean and needn't be a level. Weight in a distant band can pull a mark far out, and the centre too.", "The shares of the highest filled and the lowest empty state are means over any states that are degenerate with them. Those within 0.3 eV can differ, since a flatter band nearby can outweigh that state.", "The rest of the states lies in shells that aren't named, such as most elements' outer s, or in no orbital, as between the atoms. Most metals' empty p shells aren't projected on, so their neighbours' counts and shares take in part of that weight.", "These states are calculated without spin–orbit coupling, which would split Se 4p.", "The remaining notes are on the crystal's structure and ground state.", "The gap in r²SCAN+rVV10 is typically 20 to 30% too narrow, by our tests."], "caution": "The crystal's structure or ground state is in some doubt; see the notes after the results.", "structure": {"cell": {"a": 8.354, "b": 11.822, "c": 8.163, "beta": 119.55}, "sites": [["Na", "4e", 0.0028, 0.1632, 0.0216], ["Na", "4e", 0.2313, 0.063, 0.517], ["Na", "4e", 0.4656, 0.7241, 0.2088], ["Ge", "4e", 0.3407, 0.0092, 0.9635], ["Se", "4e", 0.161, 0.6211, 0.2253], ["Se", "4e", 0.2516, 0.1975, 0.8661], ["Se", "4e", 0.3335, 0.5316, 0.7411]], "relaxed_in": "r²SCAN+rVV10", "starting_structure": "a calculated one from the Materials Project"}, "values": {"filled_shells": {"Ge 4s": {"electrons_per_atom": 1.3, "centre_eV": -9.01, "lower_mark_eV": -13.3, "upper_mark_eV": -5.1}, "Ge 4p": {"electrons_per_atom": 2.4, "centre_eV": null, "lower_mark_eV": null, "upper_mark_eV": -1.6}, "Se 4p": {"electrons_per_atom": 4.9, "centre_eV": -1.6, "lower_mark_eV": -3.9, "upper_mark_eV": -0.5}}, "shares_within_0.3_eV_of_the_valence_band_top_percent": {"Se 4p": 84, "Ge 4p": 9, "Ge 4s": 3, "the rest": 5}, "shares_within_0.3_eV_of_the_conduction_band_bottom_percent": {"Se 4p": 47, "Ge 4s": 31, "Ge 4p": 2, "the rest": 19}, "shares_of_the_highest_filled_state_percent": {"Se 4p": 75, "Ge 4p": 14, "Ge 4s": 4, "the rest": 7}, "shares_of_the_lowest_empty_state_percent": {"Se 4p": 45, "Ge 4s": 32, "Ge 4p": 2, "the rest": 21}}, "ground_state": {"method": "r²SCAN+rVV10", "program": "our DFT code", "energy_above_hull_meV_per_atom": 0, "magnetic_order": "none"}, "notes_on_the_results": {"notes": ["Part of Ge 4p lies far down, among the s bands, which pull its lower mark down to −12.0 eV, and can pull its centre too, which comes out at −4.81 eV, so neither is given as a value.", "The remaining notes are on the crystal's structure and ground state.", "Learned potentials relaxed some other structures of this formula and put them higher, and DFT didn't calculate them, so one may still be lower."]}, "run_times": {"this_property": ["Our DFT code, r²SCAN+rVV10 single point with density of states (28 atoms, 48 k-points, 320-point k-mesh for the density of states): 74 s on 16 vCPUs (AMD EPYC)."]}}